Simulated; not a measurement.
{"formula": "CsFeH3CP2O10", "space_group": "P2_1/c", "property": "magnetocrystalline anisotropy and orbital moments", "method": {"name": "r²SCAN with spin–orbit coupling, in the projected form, by second variation, without the spins' canting", "program": "dft", "known_error": "On insulators with first-row d³ or high-spin d⁵ ions in our tests, it missed the measured anisotropy by up to 0.35 meV per magnetic atom. On eight of those in the DFT code, second variation missed by up to 0.13 meV, which was half of that crystal's measured value, and gave the wrong sign for one with a tiny anisotropy. r²SCAN has no unique form for spins that can tilt. On 60 random magnets with small cells, in the DFT code but with older PAW data and coarser k-meshes, the spin–orbit part in its multicollinear form, which we trust less, differed from the projected form's by a median of 21%, and had the other sign for 6."}, "notes": ["The anisotropy is for 0 K, and includes the dipolar energy. We haven't tested the orbital moments against measurements.", "An element's sites are numbered as they come in the structure.", "The remaining notes are on the crystal's structure and ground state.", "In our tests on oxides, the gap in r²SCAN with a U missed measured ones by 0.5 eV on average, and was about as often too wide as too narrow.", "r²SCAN+U+rVV10 can choose the wrong magnetic order, or give one to a crystal that really has none."], "caution": "Some of these results are doubtful; see the notes after them.", "values": {"anisotropy_constant_MJ_per_m3": 0.045, "anisotropy_energy_meV_per_magnetic_atom": 0.065, "easy_axis": "[0.11 0 1]", "hard_axis": "b", "direction_is_clear_of_the_known_error": false, "orbital_moments_μB": {"spins along [0.11 0 1]": {"Fe": 0.014}, "spins along [1 0 0.26]": {"Fe": 0.014}}}, "structure": {"cell": {"a": 7.948, "b": 10.256, "c": 12.721, "beta": 117.86}, "sites": [["Cs", "4e", 0.1216, 0.1831, 0.1606], ["Fe", "4e", 0.4503, 0.7355, 0.9972], ["H", "4e", 0.0794, 0.7128, 0.1381], ["H", "4e", 0.1509, -0.0053, 0.6077], ["H", "4e", 0.477, 0.022, 0.706], ["C", "4e", 0.3911, 0.0095, 0.9705], ["P", "4e", 0.2066, 0.0219, 0.4551], ["P", "4e", 0.3618, 0.695, 0.7187], ["O", "4e", 0.0043, 0.0704, 0.3761], ["O", "4e", 0.1399, 0.6986, 0.6469], ["O", "4e", 0.222, 0.6227, 0.9317], ["O", "4e", 0.252, 0.0386, 0.5908], ["O", "4e", 0.2927, 0.5914, 0.4549], ["O", "4e", 0.3305, 0.1235, 0.9431], ["O", "4e", 0.3526, 0.1034, 0.4398], ["O", "4e", 0.3978, 0.5435, 0.7264], ["O", "4e", 0.441, 0.7449, 0.341], ["O", "4e", 0.4557, 0.7388, 0.1533]], "relaxed_in": "r²SCAN+U+rVV10 (U = 2.5 eV on Fe)", "starting_structure": "a measured one from the Crystallography Open Database"}, "ground_state": {"method": "r²SCAN+U+rVV10", "program": "dft", "energy_above_hull_meV_per_atom": 13, "magnetic_order": "antiferromagnetic"}, "notes_on_the_results": {"notes": ["In the calculated order, spins are opposed in all of the Fe–Fe pairs at 4.89 Å and in all at 5.48 Å. The real crystal's pattern can be another.", "Spin–orbit coupling is added to the collinear state by second variation. In r²SCAN the spin moments within atomic spheres are Fe ±3.93, O3 ±0.08, O5 ±0.05, O6 ±0.05, O7 ±0.09, O9 ±0.07, O10 ±0.08 μB. This calculation leaves out the U, so its moments and gap differ from the ground state's. Without spin–orbit coupling, and on a rough k-mesh, the gap is about 2.3 eV.", "The easiest direction comes out as [0.11 0 1]. Spins along [1 0 0.26] cost 0.065 meV per magnetic atom more, and along b, the hardest, 0.072. The barrier between the first two is K = 0.045 MJ/m³. In our tests on insulators semilocal functionals have missed by as much as this K, so which direction is easiest is in some doubt.", "In meV per magnetic atom, the energy along [1 0 0.26] less that along [0.11 0 1] is made of +0.068 from spin–orbit coupling in second variation and −0.004 from the dipolar fields between the atoms (without a sample's shape). Half the change in each element's spin–orbit energy is Cs −0.005, Fe +0.068, H +0.000, C +0.000, P +0.002, O +0.005. That splits what two elements cause together equally between them, and would add up to the first part if second order were exact.", "Orbital moments are means over a site's atoms, projected on orthogonalised (Löwdin) atomic orbitals, in second variation, and positive where parallel to the atom's spin.", "The dipolar part is summed over the spin density of the run without spin–orbit coupling. It leaves out each atom's field on itself, taking an atom to be all the points that lie nearest to it. With touching spheres as the atoms, it would be −0.008 meV per magnetic atom, in place of −0.004.", "In its projected form, r²SCAN sees the spin density only along the direction that is being tested, so a tilt of the spins away from that direction has no exchange field. Symmetry lets the spins cant when they lie along some of these directions. The projected form leaves out the energy of that canting, which can exceed the whole anisotropy, and reverse its sign. Second variation in the multicollinear form, which includes canting but can also give an ion a false anisotropy, above all one of spin ½, would make the whole energy along [1 0 0.26] less that along [0.11 0 1] +0.161 meV per magnetic atom, in place of +0.065.", "The finest k-mesh has 96 points, with a smearing of 0.05 eV. The directions are compared by their free energies at that smearing. The PAW data and the cutoff, of 594 eV, are the defaults of the DFT code."]}, "run_times": {"this_property": ["r²SCAN single point (72 atoms, 12 k-points, spin-polarised): 32 s on 16 vCPUs (Intel Xeon).", "NumPy and SciPy, dipolar sum over the spin density: 54 s on 16 vCPUs (Intel Xeon).", "r²SCAN single point with force-theorem magnetic anisotropy, continued from the converged state, 3 runs (72 atoms, 12 k-points, spin-polarised): from 1.9 min to 6.8 min (96-point k-mesh for the non-self-consistent bands) on 16 vCPUs (Intel Xeon), summing to 15 min.", "Together these used 4.3 vCPU-hours."]}}